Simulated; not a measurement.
{"series": "Core levels after adsorption of ethyl compounds, EtX, on bare GaN(10-10)", "what_changes": "the head group X", "about": "These values are gathered from the members' own records, and the series may have further members that aren't given here. A pair of members is compared in the methods that have both. The methods disagree on it if two put it in opposite orders, each by more than any stated margin, and it's otherwise too close to tell if one is within that margin. Signs are counted likewise. A percentage is null where the mean size is within the margin. Agreement between methods doesn't show that they're right.", "quantities": [{"quantity": "shift of the named atom's line from the free molecule's, in eV", "methods_and_checks": ["Plane-wave PAW DFT in VASP 6.6.1, as the difference of total energies with and without a core hole, corrected on a surface for the hole's periodic images. Each functional takes the same structure, which r²SCAN+rVV10 in our DFT code relaxed, mostly from a learned potential's proposal. Each element's binding energies are tied to one measured line, so the functionals' agreement on their size shows little, and it's their changes between members that test them. The runs have a frozen core, and on our test molecules r²SCAN's 2p shifts of Al, Si, P and S were on average 6 to 7% larger than all-electron PySCF's, by up to 0.6 eV, and some metals' were off by as large a share or more. A small shift whose initial- and final-state parts nearly cancel can be off by a larger one. A member with unlike atoms of an element gives the sort that its note names. Unless the quantity names an element, that atom can be of another element from one member to the next, as the one that binds comes first. Outside metals each face has its own zero, its vacuum level, so a change of binding energy between faces includes that of their potentials, and spectra wouldn't show it as it stands. Members can differ in their site and coverage, and their own records have the known errors."], "members": [{"member": "EtOH", "note": "1s of O in EtOH (which has no bond to the surface), bonded to H and C; counted from free EtOH's O bonded to H and C; its sort is unchecked against measurements", "r²SCAN": -2.14, "HSE06": -2.19, "PBEsol": -2.19}, {"member": "EtSH", "note": "2p3/2 of S in EtSH, bonded to H and C, and to Ga of the surface; counted from free EtSH's S bonded to H and C; its sort is unchecked against measurements", "r²SCAN": 0.26, "HSE06": 0.27, "PBEsol": 0.15}], "agreement": {"margin": 0.1, "all methods": {"on_each_member's_sign": {"agree": 2, "disagree": 0}, "on_each_pair's_order": {"agree": 1, "disagree": 0}}, "HSE06 against r²SCAN": {"on_each_member's_sign": {"agree": 2, "disagree": 0}, "on_each_pair's_order": {"agree": 1, "disagree": 0}, "mean_difference": -0.02, "mean_absolute_difference_as_percent_of_the_mean_size": 2.5, "mean_absolute_difference_in_changes_between_members_as_percent_of_their_mean_size": 2.5}, "PBEsol against r²SCAN": {"on_each_member's_sign": {"agree": 2, "disagree": 0}, "on_each_pair's_order": {"agree": 1, "disagree": 0}, "mean_difference": -0.08, "mean_absolute_difference_as_percent_of_the_mean_size": 6.7, "mean_absolute_difference_in_changes_between_members_as_percent_of_their_mean_size": 2.5}}}, {"quantity": "C 1s binding energy from the clean face's vacuum level, in eV", "methods_and_checks": ["Plane-wave PAW DFT in VASP 6.6.1, as the difference of total energies with and without a core hole, corrected on a surface for the hole's periodic images. Each functional takes the same structure, which r²SCAN+rVV10 in our DFT code relaxed, mostly from a learned potential's proposal. Each element's binding energies are tied to one measured line, so the functionals' agreement on their size shows little, and it's their changes between members that test them. The runs have a frozen core, and on our test molecules r²SCAN's 2p shifts of Al, Si, P and S were on average 6 to 7% larger than all-electron PySCF's, by up to 0.6 eV, and some metals' were off by as large a share or more. A small shift whose initial- and final-state parts nearly cancel can be off by a larger one. A member with unlike atoms of an element gives the sort that its note names. Unless the quantity names an element, that atom can be of another element from one member to the next, as the one that binds comes first. Outside metals each face has its own zero, its vacuum level, so a change of binding energy between faces includes that of their potentials, and spectra wouldn't show it as it stands. Members can differ in their site and coverage, and their own records have the known errors."], "members": [{"member": "EtOH", "note": "1s of C in EtOH (which has no bond to the surface), bonded to 2 H, O and C; its sort is unchecked against measurements", "r²SCAN": 291.17, "HSE06": 291.24, "PBEsol": 291.09}, {"member": "EtSH", "note": "1s of C in EtSH, bonded to 2 H, C and S; its sort is unchecked against measurements", "r²SCAN": 291.1, "HSE06": 291.17, "PBEsol": 291.04}], "agreement": {"margin": 0.1, "all methods": {"on_each_member's_sign": {"agree": 2, "disagree": 0}, "on_each_pair's_order": {"agree": 0, "disagree": 0, "too_close_to_tell": 1}}, "HSE06 against r²SCAN": {"on_each_member's_sign": {"agree": 2, "disagree": 0}, "on_each_pair's_order": {"agree": 0, "disagree": 0, "too_close_to_tell": 1}, "mean_difference": 0.07, "mean_absolute_difference_as_percent_of_the_mean_size": 0.0, "mean_absolute_difference_in_changes_between_members_as_percent_of_their_mean_size": null}, "PBEsol against r²SCAN": {"on_each_member's_sign": {"agree": 2, "disagree": 0}, "on_each_pair's_order": {"agree": 0, "disagree": 0, "too_close_to_tell": 1}, "mean_difference": -0.07, "mean_absolute_difference_as_percent_of_the_mean_size": 0.0, "mean_absolute_difference_in_changes_between_members_as_percent_of_their_mean_size": null}}}]}